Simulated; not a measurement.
{"formula": "Rb2GeSi3O9", "space_group": "P6_3/m", "property": "Seebeck coefficient against doping and temperature", "of": {"carriers": "holes"}, "method": {"name": "Boltzmann equation at a constant relaxation time, on HSE06's bands with spin–orbit coupling, as our own script fitted them to its levels and r²SCAN's", "program": "The DFT code and BoltzTraP2 26.3.1", "known_error": "In our only tests with gaps over 1 eV in r²SCAN, on three oxides and TiCoSb, whose gaps reach 2.2 eV, it fell short of all 14 measured coefficients, typically by a third. Our checks add no k-points between the lines that a note describes, so a value can occasionally be off by several times what they show, above all where many bands cross near an edge, as in a supercell."}, "notes": ["Each mass is that of one parabolic band with as many holes and the same conductivity or Seebeck coefficient.", "The values without an axis are for grains of all orientations side by side.", "While one sign of carrier conducts, the coefficient depends on how the relaxation time changes with energy, and not on its length. The second set of values has scattering in proportion to the density of states, which in doped crystals missed measurements by more, nearly always falling short, and sometimes had the wrong sign.", "Doping only moves the Fermi level in the static crystal's bands, which is crude at 10²¹ per cm³. Phonon drag and polarons are left out, and whether the crystal can be so doped or so heated isn't calculated.", "The remaining notes are on the crystal's structure and ground state.", "The gap in r²SCAN is typically 20 to 30% too narrow, by our tests."], "caution": "Some of these results are doubtful; see the notes after them.", "values": {"net_doping_per_cm3": [1e+18, 1e+19, 1e+20, 1e+21], "seebeck_coefficient_microvolt_per_K": {"300 K": [694, 496, 299, 116], "600 K": [765, 567, 369, 175], "900 K": [801, 603, 404, 208]}, "seebeck_coefficient_with_scattering_by_density_of_states_microvolt_per_K": {"300 K": [664, 466, 270, 91], "600 K": [732, 534, 336, 142], "900 K": [770, 572, 374, 177]}, "seebeck_coefficient_by_axis_microvolt_per_K": {"a": {"300 K": [687, 489, 292, 115], "600 K": [767, 568, 371, 180], "900 K": [807, 609, 411, 215]}, "c": {"300 K": [701, 502, 305, 118], "600 K": [764, 565, 367, 170], "900 K": [795, 597, 398, 200]}}, "conductivity_over_relaxation_time_1e18_per_ohm_m_s": {"300 K": [0.01, 0.1, 1.0, 8.9], "600 K": [0.0083, 0.083, 0.82, 7.6], "900 K": [0.0068, 0.068, 0.67, 6.3]}, "conductivity_over_relaxation_time_by_axis_1e18_per_ohm_m_s": {"a": {"300 K": [0.0074, 0.074, 0.73, 6.2], "600 K": [0.0059, 0.059, 0.59, 5.4], "900 K": [0.0049, 0.049, 0.49, 4.6]}, "c": {"300 K": [0.015, 0.15, 1.5, 14], "600 K": [0.013, 0.13, 1.3, 12], "900 K": [0.01, 0.1, 1.0, 9.5]}}, "fermi_level_below_the_valence_band_top_eV": {"300 K": [-0.15, -0.09, -0.03, 0.06], "600 K": [-0.35, -0.23, -0.11, 0.02], "900 K": [-0.58, -0.4, -0.22, -0.02]}, "conductivity_mass_in_electron_masses": {"300 K": [2.8, 2.8, 2.8, 3.2], "600 K": [3.4, 3.4, 3.4, 3.7], "900 K": [4.2, 4.2, 4.2, 4.5]}, "seebeck_mass_in_electron_masses": {"300 K": [4.7, 4.7, 4.7, 4.3], "600 K": [4.1, 4.1, 4.1, 3.8], "900 K": [3.6, 3.6, 3.6, 3.4]}, "highest_power_factor_over_relaxation_time_1e10_W_per_m_K2_s": {"300 K": 13, "600 K": 23, "900 K": 27}, "doping_at_that_power_factor_per_cm3": {"300 K": 5e+20, "600 K": 1e+21, "900 K": 1e+21}, "seebeck_coefficient_at_that_power_factor_microvolt_per_K": {"300 K": 167, "600 K": 178, "900 K": 208}, "gap_of_these_bands_eV": 6.26}, "structure": {"cell": {"a": 6.828, "c": 9.753}, "sites": [["Rb", "4f", "1/3", "2/3", 0.0595], ["Ge", "2b", 0, 0, 0], ["Si", "6h", 0.3728, 0.1392, 0.25], ["O", "6h", 0.4988, 0.4175, 0.25], ["O", "12i", 0.034, 0.7919, 0.6092]], "relaxed_in": "r²SCAN", "starting_structure": "a calculated one from the Materials Cloud three-dimensional crystals database, as copied in the data set Massive Atomic Diversity"}, "ground_state": {"method": "r²SCAN", "program": "dft", "energy_above_hull_meV_per_atom": 0, "magnetic_order": "none"}, "notes_on_the_results": {"notes": ["The bands are r²SCAN's, corrected by a fit to HSE06's own levels at 36 k-points. Near the edges the fit misses a point that is left out of it by about 2 meV, on average.", "The bands have a gap of 6.26 eV, against a gap of 5.16 eV in r²SCAN with spin–orbit coupling.", "Within 0.3 eV of their top, the valence bands have maxima at M (3 valleys) and at H (2 valleys, 0.28 eV lower). Valleys with a barrier of under 15 meV between them count as one. Where two bands cross, the interpolation can make the crossing look like a valley.", "The sums count the calculated bands' states within 1.2 eV of the band edges, with BoltzTraP2's limit on the Fermi function's argument (fd._FD_XMAX) set to 60. For the second set, our script finds the mean squared velocity at each energy in bins of 0.005 meV, on up to eight randomly shifted k-meshes.", "BoltzTraP2 interpolated the bands from 261 k-points that symmetry leaves distinct, and misses further points near the edges by about 1 meV. The crystal's lattice planes lie up to 9.8 Å apart, so each k-point near a band edge was put on a line of 16 across the zone, at right angles to those planes. As a check, the sums were repeated with lines of half as many, and with a Fourier series that is smoother from one line to the next, each time with other random shifts. That changes the given tables of Seebeck coefficients and conductivities by 4% or less, with a coefficient's size taken as at least 86 μV/K and at most 500.", "The highest power factor is sought among the dopings of 10¹⁷ to 10²¹ per cm³ that give the coefficient the carriers' own sign, and leave the Fermi level within 0.5 eV of the gap. At 900 K it is still rising at one of those limits."]}, "run_times": {"this_property": ["r²SCAN+SOC single point with band energies, 6 runs (30 atoms, 48 k-points): from 15 s (bands at 6 k-points) to 61 s (bands at 55 k-points) on 16 vCPUs (Intel Xeon), summing to 3.2 min.", "Gaussian-process model of a hybrid's correction to the bands, 3 runs: 1 to 2 s each on 4 vCPUs (AMD EPYC), summing to 4 s.", "HSE06+SOC single point with band energies, 5 runs (30 atoms, 18 k-points, bands at 6 k-points, light settings): 1.7 to 3.9 min each on 32 vCPUs, summing to 13 min.", "r²SCAN+SOC single point with band energies, 2 runs (30 atoms, 48 k-points, bands at 79 k-points): 74 s to 2.4 min each on 16 vCPUs (Intel Xeon).", "BoltzTraP2, band interpolation and Boltzmann transport, 3 runs (30 atoms, 15 bands): from 24 s to 34 s (both of those: 261 irreducible k-points) on 4 vCPUs (Intel Xeon), summing to 86 s.", "BoltzTraP2, band interpolation and search for valleys (30 atoms, 15 bands, 109 irreducible k-points): 3 s on 4 vCPUs (Intel Xeon).", "Together these used 9.1 vCPU-hours."]}}